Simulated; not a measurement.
{"material": "amorphous SiO₂/largely crystalline HfO₂ with an oxide layer of 75% Be and 25% Li", "family": "dipole layers between amorphous silica and largely crystalline hafnia", "design": {"dopant": "Li", "codopant": "Be", "share": 75}, "added_cations_1e14_per_cm2": {"Be": 5.44, "Li": 1.81}, "method": "Learned potentials made this structure. NEP89 quenched the two films, and PET-MAD relaxed them, and then, with every mass set to 25 u, melted the middle of the stack at 5000 K, held it at 3200 K for 4.5 ps, cooled it to 1400 K in 9 ps and then to 100 K, and relaxed it. r²SCAN at 500 eV (PAW, Γ point, dipole correction) then relaxed it for up to 12 steps, towards 0.12 eV/Å. Atoms tagged 0 stayed where the potentials put them, and those tagged 2 moved as one body. The undoped stacks' and crystalline oxides' values were calculated beforehand in the DFT code, with the same PAW files. A threshold shift is the vacuum step of a blank, which is the same stack with a layer of HfO₂, less this stack's.", "check_against_measurements": "This method missed its check: for six elements, differences between mean shifts were 0.32 V off, where 0.25 was allowed and predicting no change gives 0.44. That supports a large change's direction, and not its size. The other quantities are unchecked. No measured shift was compared for Be. No measured shift was compared for Li.", "limits": "There is no silicon channel, gate metal or fixed charge, and the layer was put at the interface by hand. The potentials have no explicit long-range electrostatics. PET-MAD's energies favour large dipoles more than r²SCAN's do, so it probably exaggerates differences between layers. The slab's free faces can set its gap. The melt's height is fixed by an assumed volume for each oxide, which the added thickness mostly repeats.", "note": "This is one small glass. Its step scatters from glass to glass by 0.6 to 1.2 V, depending on the layer, so only the mean of many is a prediction. A state's shares are as the DFT code divides it among the atoms, and another division would give other shares.", "zero_of_the_shifts": "The blank only adds HfO₂ to HfO₂, which should shift nothing, yet its vacuum step lies 0.26 ± 0.05 V from that of the stack with no layer, for an unknown cause. So the zero of these shifts is unsure by about that much, and those from the blank were mostly more negative than the measured ones. This layer's mean shift is negative from the blank and positive from the stack with no layer, so the calculation doesn't show which way it moves a threshold.", "threshold_shift_of_all_cells_V": {"mean": -0.21, "standard_error": 0.079, "cells": 128, "mean_from_the_stack_with_no_layer": 0.055}, "r2SCAN": {"vacuum_step_hafnia_less_silica_eV": -1.399, "slab_gap_eV": 3.915, "highest_filled_state_shares": {"O": 0.94, "Si": 0.03, "Hf": 0.01, "Be": 0.02, "Li": 0.0}, "lowest_empty_state_shares": {"O": 0.4, "Si": 0.0, "Hf": 0.6, "Be": 0.0, "Li": 0.0}, "threshold_shift_V": 0.449, "largest_force_left_eV_per_angstrom": 0.054, "dopants": {"Be": {"effective_coordination_number": 3.1, "oxygen_bond_angstrom": 1.561, "share_of_its_oxygens_on_Si": 0.5, "share_of_its_oxygens_on_Hf": 0.42}, "Li": {"effective_coordination_number": 2.97, "oxygen_bond_angstrom": 1.928, "share_of_its_oxygens_on_Si": 0.67, "share_of_its_oxygens_on_Hf": 0.5}}, "Si_O_Si_bridges": 42, "oxygens_on_one_Si": 11, "O_O_bonds": 0}, "structure_from_the_learned_potentials": {"cell_angstrom": [10.5, 10.5, 27.0], "elements": "O O O O Si O O Si O O O Si O O Si O O Si O O O O O O O O O O Si O Si O Si O O Si O Si O O O O Si O Si O O Si O O Si Si Si O O Si O O O O O Si Si O Si Si O Si Si Si O O O O O O O O O O Hf Hf Hf Hf Hf O Hf O O Hf Hf O O O O O O O O Hf O O O Hf Hf O Hf O O Hf Hf O Hf O O Hf O O O O O O Hf O O Hf Hf Hf O O Hf Hf Hf O Hf O O O O O O O O O Be O Be Be Be O O O Be O Li Be Li O O", "tags": "010000101011000010001100101101100111011101101010101010001111111000110110212121212221211122121222221122121221111222212111122112112111222211111221111111111111111", "positions_angstrom": [[1.927, 1.31, 7.415], [6.31, 7.846, 17.55], [3.949, 4.829, 5.644], [0.362, 1.265, 5.294], [1.901, 1.433, 5.782], [4.692, 8.739, 5.16], [5.633, 5.36, 12.711], [2.369, 4.428, 5.774], [8.156, 5.309, 13.722], [0.579, 6.617, 7.217], [8.342, 5.826, 10.476], [4.88, 4.692, 11.471], [9.398, 4.539, 6.995], [5.057, 4.369, 7.844], [8.849, 8.543, 5.839], [2.846, 0.21, 5.267], [8.84, 8.32, 10.008], [0.757, 1.27, 8.531], [10.086, 7.746, 5.118], [2.122, 8.178, 5.638], [9.839, 1.164, 11.656], [8.907, 3.215, 10.372], [7.41, 8.107, 5.206], [7.438, 3.297, 8.22], [5.689, 1.829, 8.837], [5.612, 6.641, 6.453], [4.428, 7.953, 9.243], [1.756, 0.137, 11.966], [5.364, 5.053, 6.413], [10.119, 4.675, 12.064], [2.89, 2.942, 13.168], [6.166, 9.104, 7.278], [8.04, 3.655, 6.743], [10.042, 3.726, 14.661], [0.075, 4.983, 9.338], [9.171, 9.282, 8.761], [9.86, 1.13, 7.727], [0.92, 1.439, 11.509], [1.462, 2.647, 12.44], [1.164, 1.901, 9.924], [2.357, 2.89, 5.22], [7.961, 10.447, 8.808], [8.194, 8.667, 13.648], [6.804, 4.389, 5.932], [9.224, 4.206, 13.371], [1.598, 4.3, 7.229], [3.964, 8.355, 11.901], [5.981, 8.136, 5.97], [7.218, 1.303, 10.925], [1.528, 5.65, 5.019], [6.691, 0.698, 9.509], [9.491, 1.085, 6.139], [5.953, 3.429, 8.84], [8.904, 10.156, 5.688], [3.611, 9.394, 7.466], [0.962, 7.053, 5.7], [3.884, 3.52, 12.017], [6.38, 7.535, 10.887], [7.671, 10.036, 13.0], [0.202, 9.963, 9.004], [5.835, 4.003, 10.339], [8.517, 2.088, 11.487], [4.763, 7.476, 10.766], [8.875, 8.168, 7.413], [4.966, 9.235, 8.356], [0.256, 5.11, 7.733], [4.136, 5.961, 10.784], [9.506, 4.714, 10.553], [3.306, 9.262, 5.866], [7.983, 7.336, 10.97], [5.498, 10.103, 9.608], [8.444, 2.309, 5.919], [2.611, 6.519, 21.919], [2.634, 0.374, 18.181], [2.607, 1.27, 21.922], [2.712, 9.41, 14.197], [6.109, 8.959, 21.978], [6.075, 3.986, 14.721], [4.356, 1.309, 19.968], [4.263, 8.201, 16.149], [9.61, 5.148, 20.448], [4.36, 2.563, 21.552], [0.86, 7.811, 21.549], [9.758, 4.128, 16.588], [7.858, 7.812, 21.549], [1.002, 8.199, 16.27], [0.902, 6.843, 17.81], [9.618, 0.078, 18.278], [7.858, 1.312, 19.967], [0.86, 2.561, 21.55], [0.717, 1.375, 17.87], [2.61, 8.96, 21.981], [9.578, 8.929, 14.439], [0.861, 4.033, 20.161], [0.855, 1.311, 19.966], [2.61, 3.711, 21.979], [9.608, 6.516, 21.92], [7.857, 6.562, 19.965], [6.036, 5.427, 18.347], [2.613, 9.385, 16.351], [6.108, 6.518, 21.919], [9.61, 3.707, 21.973], [2.671, 8.022, 18.057], [2.612, 10.398, 20.453], [9.786, 9.392, 16.301], [6.109, 1.27, 21.922], [6.109, 5.148, 20.449], [5.184, 9.77, 13.943], [9.719, 5.414, 18.353], [7.881, 6.603, 17.904], [4.522, 1.362, 17.877], [7.859, 9.285, 20.162], [6.109, 10.398, 20.452], [9.61, 8.956, 21.973], [6.11, 3.71, 21.976], [7.802, 1.318, 17.727], [4.357, 6.56, 19.963], [7.133, 8.118, 14.799], [9.424, 7.849, 17.603], [9.475, 2.562, 17.846], [4.108, 3.035, 16.867], [4.359, 4.033, 20.162], [4.359, 7.81, 21.55], [6.064, 0.044, 18.248], [4.437, 0.329, 16.101], [7.86, 2.563, 21.55], [6.054, 9.232, 16.03], [6.07, 4.047, 16.759], [4.359, 9.283, 20.163], [2.643, 5.449, 18.236], [2.624, 4.371, 16.375], [4.375, 6.867, 17.767], [9.611, 10.398, 20.45], [0.863, 9.284, 20.163], [2.61, 5.148, 20.449], [7.859, 4.035, 20.161], [6.2, 2.582, 18.183], [1.263, 3.033, 16.955], [6.023, 1.456, 14.091], [7.542, 2.547, 16.068], [2.848, 4.026, 14.368], [9.61, 1.266, 21.922], [0.858, 6.559, 19.965], [3.302, 1.441, 13.764], [6.399, 0.136, 13.421], [7.914, 5.132, 16.568], [4.012, 8.961, 13.357], [4.647, 0.81, 14.514], [6.851, 2.591, 14.635], [0.849, 5.496, 16.318], [8.266, 2.864, 12.908], [4.419, 5.512, 16.25], [2.404, 0.172, 13.387], [0.847, 0.236, 16.219], [2.301, 9.08, 11.09], [6.718, 4.974, 13.694], [4.519, 5.055, 14.299], [8.477, 7.606, 12.46], [7.857, 10.286, 16.342]]}, "structure_after_r2SCAN": {"cell_angstrom": [10.5, 10.5, 27.0], "elements": "O O O O Si O O Si O O O Si O O Si O O Si O O O O O O O O O O Si O Si O Si O O Si O Si O O O O Si O Si O O Si O O Si Si Si O O Si O O O O O Si Si O Si Si O Si Si Si O O O O O O O O O O Hf Hf Hf Hf Hf O Hf O O Hf Hf O O O O O O O O Hf O O O Hf Hf O Hf O O Hf Hf O Hf O O Hf O O O O O O Hf O O Hf Hf Hf O O Hf Hf Hf O Hf O O O O O O O O O Be O Be Be Be O O O Be O Li Be Li O O", "tags": "010000101011000010001100101101100111011101101010101010001111111000110110212121212221211122121222221122121221111222212111122112112111222211111221111111111111111", "positions_angstrom": [[1.927, 1.31, 7.415], [6.568, 7.667, 17.36], [3.949, 4.829, 5.644], [0.362, 1.265, 5.294], [1.901, 1.433, 5.782], [4.692, 8.739, 5.16], [5.687, 5.262, 12.624], [2.369, 4.428, 5.774], [8.234, 5.232, 13.649], [0.579, 6.617, 7.217], [8.356, 5.718, 10.343], [4.919, 4.601, 11.388], [9.398, 4.539, 6.995], [5.057, 4.369, 7.844], [8.849, 8.543, 5.839], [2.846, 0.21, 5.267], [8.872, 8.263, 9.949], [0.757, 1.27, 8.531], [10.086, 7.746, 5.118], [2.122, 8.178, 5.638], [9.881, 1.077, 11.623], [8.975, 3.119, 10.31], [7.41, 8.107, 5.206], [7.438, 3.297, 8.22], [5.706, 1.774, 8.75], [5.612, 6.641, 6.453], [4.503, 7.889, 9.169], [1.794, 0.005, 11.91], [5.364, 5.053, 6.413], [10.171, 4.605, 11.979], [3.007, 2.79, 13.063], [6.166, 9.104, 7.278], [8.04, 3.655, 6.743], [10.185, 3.63, 14.519], [0.134, 4.943, 9.327], [9.189, 9.266, 8.738], [9.86, 1.13, 7.727], [0.966, 1.322, 11.486], [1.529, 2.505, 12.44], [1.203, 1.857, 9.928], [2.357, 2.89, 5.22], [7.968, 10.416, 8.784], [8.417, 8.508, 13.481], [6.804, 4.389, 5.932], [9.301, 4.136, 13.29], [1.598, 4.3, 7.229], [4.015, 8.221, 11.81], [5.981, 8.136, 5.97], [7.239, 1.261, 10.89], [1.528, 5.65, 5.019], [6.7, 0.664, 9.475], [9.491, 1.085, 6.139], [5.946, 3.38, 8.794], [8.904, 10.156, 5.688], [3.611, 9.394, 7.466], [0.962, 7.053, 5.7], [3.914, 3.412, 11.87], [6.441, 7.441, 10.838], [7.855, 9.844, 12.804], [0.207, 9.958, 8.984], [5.9, 3.902, 10.304], [8.57, 2.005, 11.428], [4.826, 7.373, 10.675], [8.875, 8.168, 7.413], [4.966, 9.235, 8.356], [0.256, 5.11, 7.733], [4.196, 5.861, 10.673], [9.536, 4.631, 10.485], [3.306, 9.262, 5.866], [8.043, 7.23, 10.865], [5.496, 10.084, 9.62], [8.444, 2.309, 5.919], [2.881, 6.345, 21.723], [2.89, 0.195, 17.986], [2.877, 1.095, 21.726], [2.897, 9.284, 14.07], [6.379, 8.785, 21.782], [6.222, 3.801, 14.547], [4.626, 1.135, 19.772], [4.507, 8.057, 15.992], [9.88, 4.974, 20.251], [4.629, 2.388, 21.356], [1.13, 7.637, 21.353], [10.071, 3.988, 16.453], [8.128, 7.638, 21.353], [1.255, 8.062, 16.103], [1.153, 6.705, 17.629], [9.883, -0.104, 18.082], [8.128, 1.138, 19.771], [1.129, 2.387, 21.354], [0.959, 1.2, 17.676], [2.88, 8.785, 21.785], [9.823, 8.792, 14.226], [1.131, 3.859, 19.965], [1.125, 1.136, 19.77], [2.88, 3.536, 21.783], [9.878, 6.342, 21.724], [8.126, 6.387, 19.769], [6.292, 5.251, 18.156], [2.862, 9.239, 16.214], [6.377, 6.344, 21.723], [9.879, 3.533, 21.777], [2.922, 7.857, 17.89], [2.882, 10.224, 20.256], [10.037, 9.231, 16.096], [6.379, 1.095, 21.726], [6.379, 4.974, 20.252], [5.384, 9.58, 13.772], [9.99, 5.256, 18.169], [8.125, 6.416, 17.702], [4.785, 1.192, 17.694], [8.129, 9.11, 19.966], [6.379, 10.224, 20.256], [9.88, 8.782, 21.777], [6.38, 3.536, 21.78], [8.037, 1.138, 17.516], [4.627, 6.385, 19.766], [7.395, 7.957, 14.658], [9.664, 7.663, 17.376], [9.704, 2.366, 17.597], [4.343, 2.877, 16.745], [4.629, 3.858, 19.966], [4.629, 7.636, 21.353], [6.318, -0.14, 18.05], [4.697, 0.193, 15.907], [8.13, 2.388, 21.354], [6.299, 9.074, 15.851], [6.313, 3.846, 16.576], [4.629, 9.108, 19.967], [2.904, 5.289, 18.08], [2.885, 4.217, 16.26], [4.643, 6.71, 17.589], [9.881, 10.223, 20.254], [1.133, 9.11, 19.967], [2.88, 4.973, 20.253], [8.129, 3.86, 19.964], [6.454, 2.408, 18.035], [1.503, 2.894, 16.828], [6.19, 1.286, 13.811], [7.641, 2.287, 15.855], [3.03, 3.864, 14.264], [9.88, 1.091, 21.726], [1.128, 6.384, 19.769], [3.475, 1.29, 13.606], [6.569, -0.054, 13.19], [8.175, 4.897, 16.418], [4.166, 8.81, 13.24], [4.851, 0.64, 14.313], [7.022, 2.411, 14.384], [1.134, 5.364, 16.141], [8.326, 2.788, 12.854], [4.66, 5.364, 16.078], [2.543, 0.042, 13.274], [1.089, 0.096, 16.017], [2.218, 8.821, 11.201], [6.811, 4.845, 13.56], [4.654, 4.914, 14.191], [8.656, 7.409, 12.326], [8.111, 10.103, 16.151]]}, "run_times": ["melt and quench of 2 cells with the learned potential PET-MAD, 64 runs (159 atoms): 2,230 to 5,603 s each on 4 vCPUs (AMD EPYC, Intel Xeon).", "r²SCAN relaxation, 128 runs (159 atoms): 107 to 1,411 s each on 16 vCPUs (AMD EPYC, Intel Xeon).", "HSE06 single point, 4 runs (159 atoms): 487 to 757 s each on 16 vCPUs (AMD EPYC, Intel Xeon)."]}